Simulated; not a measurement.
{"formula": "RbRhH4", "space_group": "P-1", "property": "spin–orbit splittings at the band edges", "method": {"name": "r²SCAN with spin–orbit coupling", "program": "dft", "known_error": "In our tests on 11 semiconductors with no atom heavier than tellurium, r²SCAN's split-off energies were typically 5% under the measured ones (in Carrier and Wei, arXiv:cond-mat/0403409), while its gaps are usually too narrow, and its spin splittings have had only one test against measurement (Sakano et al., arXiv:1205.3005)."}, "notes": ["The bands, and so the gap, were made self-consistent with spin–orbit coupling, with no atom moved.", "The crystal has an inversion, which with time reversal keeps every level twofold, so no band's spins are split.", "Coordinates of k are in the reciprocal axes of the conventional cell.", "The remaining notes are on the crystal's structure and ground state.", "The gap in r²SCAN is typically 20 to 30% too narrow, by our tests."], "caution": "The crystal's structure or ground state is in some doubt; see the notes after the results.", "structure": {"cell": {"a": 4.764, "b": 6.026, "c": 6.759, "alpha": 111.77, "beta": 110.56, "gamma": 91.23}, "sites": [["Rb", "2i", 0.0835, 0.1788, 0.3424], ["Rh", "2i", 0.3014, 0.5878, 0.0971], ["H", "2i", -0.0215, 0.7041, 0.0309], ["H", "2i", 0.2675, 0.6624, 0.3359], ["H", "2i", 0.3701, 0.5239, 0.8233], ["H", "2i", 0.481, 0.1613, 0.7871]], "relaxed_in": "r²SCAN", "starting_structure": "a calculated one from the Alexandria database"}, "values": {"r²SCAN_gap_without_the_coupling_eV": 1.29, "r²SCAN_gap_with_the_coupling_eV": 1.3, "valence_top_at": "near k = (0.39, 0.14, 0.08)", "conduction_bottom_at": "near k = (0.33, −0.44, 0.21)", "valence_spin_splitting_meV": 0, "valence_spin_splitting_coefficient_α_eV_Å": 0, "conduction_spin_splitting_meV": 0, "conduction_spin_splitting_coefficient_α_eV_Å": 0}, "ground_state": {"method": "r²SCAN", "program": "dft", "energy_above_hull_meV_per_atom": 27, "magnetic_order": "none"}, "notes_on_the_results": {"notes": ["Without the coupling, neither edge is a threefold level that lies clear of the other bands, so no split-off energy is given.", "The remaining notes are on the crystal's structure and ground state.", "The crystal's relaxation moved far from the starting structure."]}, "run_times": {"this_property": ["r²SCAN+SOC single point with band energies (12 atoms, 64 k-points, with a search for the band edges over many further k-points): 9 s on 16 vCPUs (AMD EPYC)."]}}